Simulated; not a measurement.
{"formula": "ZnGeN2", "space_group": "Pna2_1", "property": "an insulator's band gap by Slater's half-occupation idea, a semilocal stand-in for GW", "method": {"name": "the DFT-1/2 method, starting from the crystal as relaxed in r²SCAN", "program": "VASP 6.6.1; Quantum ESPRESSO 7.5 for the free atoms' tabulated potentials", "run_in": "PBEsol-1/2", "in_general": "Ferreira, Marques and Teles's method (2008) adds to PBEsol the change in an atom's potential on losing half an electron, cut off to give the widest gap. It is self-consistent, without spin–orbit coupling. Against Tran and Blaha's measured gaps (2017), ours average 0.3 eV too wide for 32 semiconductors (at worst 1.0), and too narrow for five wide-gap oxides (0.5), seven wide-gap halides (1.0), and copper(I) oxide and halides (0.9). Quantum ESPRESSO's atomic code gives that change in the potential, and VASP the levels. Our own scripts trim the change, add it to the PAW data, choose the shells and radii, and find the band edges.", "caveats": ["Its base functional and its rule for d shells were kept here partly because the alternatives overshot measured gaps further, and this crystal may have been among those compared."]}, "values": {"band_gap_in_PBEsol-1/2_in_eV": 3.66, "excess_of_the_least_direct_gap_over_the_band_gap_in_PBEsol-1/2_in_eV": 0}, "structure": {"cell": {"a": 5.447, "b": 6.425, "c": 5.188}, "sites": [["Zn", "4a", 0.0837, 0.1246, 0], ["Ge", "4a", 0.0767, 0.6254, 0.0008], ["N", "4a", 0.0661, 0.61, 0.3595], ["N", "4a", 0.0979, 0.1403, 0.3929]], "relaxed_in": "r²SCAN", "starting_structure": "a measured one from the Crystallography Open Database"}, "notes_on_the_results": {"notes": ["Band gap in PBEsol-1/2, by VASP, on the structure that r²SCAN gave: 3.66 eV, direct, at Γ.", "In plain PBEsol, the valence top's projection on the atoms' orbitals is 73% N p and 15% Zn d. Zn 3d came to hold a quarter of it once another shell had been corrected. Half an electron was taken from each of N 2p and Zn 3d.", "The radii were scanned on a coarser k-mesh, where plain PBEsol gives a gap of 1.85 eV. With N 2p's potential cut off at 1.32, 1.54 and 1.80 Å, the gap is 3.42, 3.65 and 3.41 eV, against 2.08 without it, so 1.54 Å was taken. With Zn 3d's potential cut off at 0.73, 0.86 and 1.01 Å, the gap is 3.63, 3.65 and 3.63 eV, against 3.13 without it, so 0.86 Å was taken.", "With the correction, the projection is 75% N p and 14% Zn d at the valence top, and 51% N s, 27% Ge s and 19% Zn s at the conduction bottom.", "Band gap in r²SCAN itself, by our DFT code in the ground state: 2.30 eV, direct, at Γ."]}, "run_times": {"this_calculation": ["VASP, PBEsol-1/2 ground state and band-edge search, with the coarser runs that choose the correction (16 atoms, 54 k-points): 5.5 min on 16 vCPUs (Intel Xeon)."]}}